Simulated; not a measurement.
{"formula": "YAlO3", "space_group": "Cmcm", "property": "Bader charges", "method": {"name": "r²SCAN, with Bader's analysis of the density", "program": "our DFT code", "known_error": "In our tests on over 100 crystals, our DFT code's and VASP's mean charges of an element differed by 0.01 e in the median, and by about 0.3 e at most, in perchlorates, where our DFT code's match a calculation with all the electrons."}, "notes": ["Sites are numbered by element in the order of the structure's list, and are given only where an element's atoms differ by 0.05 e or more.", "A Bader charge is not an oxidation state: in a salt it's usually smaller, and in an alloy it also counts how the atoms share the space.", "Our own script averages the atoms' charges, and gives any maximum of the density on a bond between two like atoms of a non-metal or metalloid to those atoms.", "The remaining notes are on the crystal's structure and ground state.", "The gap in r²SCAN is typically 20 to 30% too narrow, by our tests."], "caution": "The crystal's structure or ground state is in some doubt; see the notes after the results.", "structure": {"cell": {"a": 11.502, "b": 6.621, "c": 10.081}, "sites": [["Y", "4a", 0, 0, 0], ["Y", "8e", 0.3309, 0, 0], ["Al", "4c", 0, 0.3917, 0.25], ["Al", "8g", 0.1353, 0.8013, 0.25], ["O", "4c", 0, 0.9286, 0.25], ["O", "8f", 0, 0.3135, 0.0836], ["O", "8g", 0.1293, 0.5346, 0.25], ["O", "16h", 0.1775, 0.156, 0.588]], "relaxed_in": "r²SCAN", "starting_structure": "a calculated one from the Materials Project"}, "values": {"mean_charges_e": {"Y": 2.3, "Al": 2.55, "O": -1.62}, "charges_of_unlike_sites_e": {"O1": -1.68, "O2": -1.59, "O3": -1.68, "O4": -1.58}, "mean_basin_volumes_Å3": {"Y": 12.4, "Al": 3.7, "O": 16.0}}, "ground_state": {"method": "r²SCAN", "program": "our DFT code", "energy_above_hull_meV_per_atom": 76, "magnetic_order": "none"}, "notes_on_the_results": {"notes": ["The remaining notes are on the crystal's structure and ground state.", "The crystal lies 76 meV per atom above another structure of this formula, one from the Materials Project in space group Pnma."]}, "run_times": {"this_property": ["Our DFT code, r²SCAN single point with Bader charges (30 atoms, 108 k-points): 12 s on 16 vCPUs (AMD EPYC)."]}}